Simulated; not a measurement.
{"step": "CO* → C* + O*", "face": "ε-TaN(10-11)", "about": "Part of a network of reactions for the thermal atomic layer deposition of TaN on itself. The slab was cut from the crystal at rev-vdW-DF2's lattice (a = 5.210, c = 2.913 Å), and is 9.2 Å thick, with its lowest 58% of atoms held and N outermost. In rev-vdW-DF2 it had the lowest surface energy of 12 endings with the film's own formula, of 4 low-index faces that aren't polar, each in its smallest cell. In rev-vdW-DF2's tests of this slab with Cl, CO and an adatom, a finer k-mesh than the energies' moved an energy of adsorption by up to 0.02 eV (0.7%), a wider cell (where the site was the same) by 0.006 eV (0.3%), and more held layers by 0.03 eV (1.1%), where the percentages are of those energies' mean size. Vibrations are taken on a rigid slab, so by the reduced mass the stretch of a bond to one of its N, other than H's, can be a quarter or more too low. The film is taken to be this form of the crystal, though it may grow in another, or be amorphous.", "method": "Plane-wave PAW DFT in our DFT code. rev-vdW-DF2 made the structures and vibrations, from starts that learned potentials proposed, and r²SCAN+rVV10, optB88-vdW and RPBE are single points on those structures. optB88-vdW is close kin to rev-vdW-DF2, so their agreement shows little, and RPBE has no dispersion, so it binds large fragments too weakly. A star marks what is adsorbed. Each fragment is alone in its cell on a clean face, where a film that grows is crowded and rough. Energies are electronic, with no zero-point energy unless they say so. The slab is Ta48N48, with its lowest 56 atoms held, in a cell of 1.12 nm² by 25 Å, with a dipole correction. Its k-mesh is 2×2 shifted for structures and 3×3 shifted for energies, which are extrapolated from a Gaussian smearing of 0.2 eV. Each energy had a search for lower electronic states. rev-vdW-DF2's also tested for a magnet, and the other methods have spin only where it found one. Wavenumbers are with the slab held still, so by the reduced mass the stretch of a bond to one of its atoms is too low, by up to about half where that atom is much the lighter. Reactants and products are each at their lowest found, and apart, from runs that aren't among those timed here. Free molecules and solids were relaxed in rev-vdW-DF2 too, in cells and meshes of their own, and each method has one cutoff for them and the slab. Atoms count as bonded within 1.22 times the sum of their covalent radii plus 0.1 Å, and hollows of different stacking aren't told apart.", "search": "The learned potential PET-MAD began 18 scans and 40 guesses with the bonds half made, and refined the lowest, which it also tried at 24 other places. Another learned potential climbed from 32 copies of the lowest tops. DFT tried 2 of the lowest paths, and a lower one may exist. Moves between sites and conformers are taken to be faster than the step. One calculator jumped between all these structures, which is the likely cause of any warning on its trajectory's energy.", "known_errors": ["Against 15 barriers of small molecules on Ru, Rh, Ir and NiAl, derived from measurements (three are those of functionals that match molecular beams, one of them RPBE), the mean absolute error was 0.41 eV (46% of the mean size) in rev-vdW-DF2, 0.50 (55%) in r²SCAN+rVV10, 0.35 (39%) in optB88-vdW and 0.16 (18%) in RPBE. On average rev-vdW-DF2 put the 7 from the gas 0.56 eV (77%) too low, the 5 splittings on the surface 0.29 eV (31%) too low and the 3 recombinations 0.28 eV (22%) too high. In rev-vdW-DF2, 29 differences between them of over 0.2 eV (0.87 on average) were 58% off, and 86% had the right sign. So rev-vdW-DF2 missed our pass mark (0.2 eV and 25%, with differences under 50% off and 85% right in sign). RPBE met it. Trends between faces are barely tested. No measured case had a halogen, a precursor or a large ligand, or was on Mo or a silicide.", "A random 162 steps were searched again on PET-MAD alone, about three times as hard and from another seed. In rev-vdW-DF2 its top was over 0.1 eV lower (about 14% of a typical barrier) in 24, and that much higher in 11. Only 10 of the lower ones were converged saddles that lead to the products, and those were at most 0.5 eV lower.", "As a test of the program alone, VASP made r²SCAN+rVV10 single points on the same structures for 1099 steps of smaller fragments without spin. Its barriers differed from our DFT code's by a mean 0.004 eV (0.6% of their mean size), and by at most 0.03."], "outcome": "The top is a saddle that was converged on DFT's forces, with a negative curvature along its mode. DFT relaxations from its two sides gave the structures before and after it. Those could stop at 0.05 eV/Å, so either may be a shelf and no true minimum.", "top_above_the_reactants_eV": {"rev-vdW-DF2": 0.71, "r²SCAN+rVV10": 0.67, "optB88-vdW": 0.67, "RPBE": 0.77, "range": "0.10 eV, 14% of their mean size (0.04 eV without RPBE)"}, "top_above_the_free_molecule_eV": {"rev-vdW-DF2": -1.25, "r²SCAN+rVV10": -1.48, "optB88-vdW": -1.27, "RPBE": -0.45, "range": "1.03 eV, 93% of their mean size (0.23 eV without RPBE)", "signs": "agree"}, "reaction_energy_eV": {"rev-vdW-DF2": -1.32, "r²SCAN+rVV10": -1.44, "optB88-vdW": -1.43, "RPBE": -1.41, "range": "0.12 eV, 9% of their mean size (0.12 eV without RPBE)", "signs": "agree"}, "rates": {"about": "By transition-state theory, at kT/h over the highest in free energy of the top and the two sides, with no tunnelling, diffusion or count of equivalent paths. Where two fragments meet, a constant is per site, and is to be multiplied by both coverages. The adsorbate's atoms vibrate harmonically on a rigid slab, with imaginary modes and those under 50 cm⁻¹ raised to that, which understates the entropy of what is loosely bound.", "°C": [200, 300, 400], "forward": {"rev-vdW-DF2_zero_point_change_to_the_top_eV": -0.04, "rev-vdW-DF2_prefactor_over_the_top_at_300_°C_per_s": "7.4e+12", "log10_rate_constant_per_s": {"rev-vdW-DF2": [5.7, 7.0, 7.9], "r²SCAN+rVV10": [6.2, 7.4, 8.2], "optB88-vdW": [6.2, 7.4, 8.3], "RPBE": [5.1, 6.5, 7.5], "range": [1.1, 0.9, 0.8], "range_without_RPBE": [0.5, 0.4, 0.4]}}, "backward": {"rev-vdW-DF2_zero_point_change_to_the_top_eV": -0.03, "rev-vdW-DF2_prefactor_over_the_top_at_300_°C_per_s": "7.4e+12", "log10_rate_constant_per_s": {"rev-vdW-DF2": [-8.5, -4.8, -2.1], "r²SCAN+rVV10": [-9.4, -5.5, -2.8], "optB88-vdW": [-9.2, -5.3, -2.6], "RPBE": [-10.2, -6.1, -3.3], "range": [1.7, 1.3, 1.2], "range_without_RPBE": [0.9, 0.7, 0.7]}}, "from_the_gas": {"about": "Of an ideal gas that is trapped at every collision, and then either leaves or takes this step, on 15 sites a nm².", "collisions_per_site_and_s_at_10_Pa": [15000.0, 14000.0, 13000.0], "log10_chance_per_collision": {"rev-vdW-DF2": [0.0, 0.0, 0.0], "r²SCAN+rVV10": [0.0, 0.0, 0.0], "optB88-vdW": [0.0, 0.0, 0.0], "RPBE": [-0.1, -0.4, -0.7], "range": [0.1, 0.4, 0.7], "range_without_RPBE": [0.0, 0.0, 0.0]}}}, "in_rev-vdW-DF2": {"apart": {"CO*": "C to 3 Ta; O to 2 Ta", "C*": "C to 3 Ta", "O*": "O to 2 Ta"}, "along_the_path": {"before": {"eV_against_the_top_on_the_structures_mesh": -0.68, "parting_C1–O2_Å": 1.41, "bonded": "C to 3 Ta; O to 2 Ta"}, "top": {"eV_against_the_top_on_the_structures_mesh": 0.0, "parting_C1–O2_Å": 2.11, "bonded": "C to 3 Ta; O to 2 Ta"}, "after": {"eV_against_the_top_on_the_structures_mesh": -0.96, "parting_C1–O2_Å": 3.29, "bonded": "C to 1 N and 2 Ta; O to 2 Ta"}}, "at_the_top": {"bonds_to_the_slab_Å": {"C1–Ta(s)": [2.11, 2.11, 2.54], "O2–Ta(s)": [1.98, 2.04]}, "bader_charge_e": -1.87, "bader_charges_e": {"C1": -0.82, "O2": -1.05}, "work_function_eV": {"clean": 4.28, "with_it": 4.69}, "d_band_centre_of_the_bonded_atoms_when_clean_eV": 0.9, "largest_move_of_a_slab_atom_Å": 0.15, "wavenumbers_cm-1": "286i 254 419 450 543 645", "structure_Å": "C1 0.00 0.00 0.37; O2 1.27 1.68 0.51; Ta(s) 1.92 0.69 -1.15; Ta(s) -1.57 0.70 -0.86; Ta(s) 0.70 -1.81 -0.47; Ta(s) 0.67 3.28 -0.49"}}, "notes": ["No barrier was sought between the gas and its adsorbed state."], "run_times": ["a search for a fragment's poses with the learned potential PET-MAD (98 atoms): 183 s on 16 vCPUs (AMD EPYC).", "a search for a step's saddles with the learned potential PET-MAD (98 atoms): 412 s on 16 vCPUs (AMD EPYC).", "rev-vdW-DF2 search for a saddle and its ends in our DFT code, with the learned potential PET-MAD choosing the steps (98 atoms): 1,013 s on 16 vCPUs (AMD EPYC).", "rev-vdW-DF2 relaxation of a slab in our DFT code (96 atoms): 72 s on 16 vCPUs (AMD EPYC).", "rev-vdW-DF2 single point on a slab in our DFT code, with a search for lower electronic states, 3 runs (96 to 98 atoms): 51 to 1,028 s each on 16 vCPUs (AMD EPYC, Intel Xeon).", "r²SCAN+rVV10 single point on a slab in our DFT code, with a search for lower electronic states, 2 runs (96 to 98 atoms): 288 to 514 s each on 16 vCPUs (AMD EPYC, Intel Xeon).", "optB88-vdW single point on a slab in our DFT code, with a search for lower electronic states, 2 runs (96 to 98 atoms): 78 to 93 s each on 16 vCPUs (AMD EPYC).", "RPBE single point on a slab in our DFT code, with a search for lower electronic states, 2 runs (96 to 98 atoms): 86 to 153 s each on 16 vCPUs (AMD EPYC, Intel Xeon).", "searches for saddles and their ends with a learned potential, and not DFT (98 atoms): 23 s on one shared H100.", "rev-vdW-DF2 force constants of an adsorbate by finite differences in our DFT code (98 atoms): 392 s on 16 vCPUs (AMD EPYC)."]}